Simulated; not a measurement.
{"formula": "BiHgN", "space_group": "P-1", "property": "surface energy and work function", "of": {"face": "(0 1 0)", "terminations": ["Bi2Hg, with Hg at 0.13 Å beneath it as cut", "4 N, with Bi2Hg at 3.19 Å beneath it as cut"]}, "method": {"name": "r²SCAN+rVV10 on a slab", "program": "dft", "known_error": "In our r²SCAN tests, work functions were 0.2 eV too low on average and up to 0.7 (37 faces of 16 crystals), and five elements' mean surface energies within 21% of measurement; compounds' are untested."}, "notes": ["The surface stress is rough: in our test on one face of a metal, it went from 0.8 to 1.9 N/m with the mesh and the thickness.", "Layers, chains or molecules can stay where they began, with forces under the limit, so the outer atoms' moves are unsure.", "The cut breaks no bond between nearest neighbours.", "The slab's two sides differ, so its energy and stress are their means, and any pair of numbers is in the order of the terminations.", "The slab is bare and stoichiometric. A learned potential (PET-OMat) chose its cut, and r²SCAN+rVV10 relaxed it from the crystal's own positions, with its middle held. A reconstruction may have been missed, and no other thickness was tried.", "The values leave out spin–orbit coupling."], "caution": "Some of these results are doubtful; see the notes after them.", "structure": {"cell": {"a": 3.345, "b": 9.539, "c": 11.54, "alpha": 80.81, "beta": 92.31, "gamma": 84.49}, "sites": [["Bi", "2i", -0.2078, 0.3354, 0.2781], ["Bi", "2i", 0.3312, 0.3454, 0.7722], ["Hg", "2i", 0.1153, 0.3407, 0.5223], ["Hg", "2i", 0.247, 0.3544, 0.035], ["N", "2i", 0.0224, 0.9971, 0.0477], ["N", "2i", 0.4781, 0.0031, 0.4523]], "relaxed_in": "r²SCAN+rVV10", "starting_structure": "a calculated one from the Alexandria database", "slab": {"atoms": 24, "thickness_A": 18.7, "surface_cell": {"a": 3.35, "b": 11.54, "gamma": 92.3}}}, "values": {"mean_surface_energy_J_per_m2": 0.057, "cleavage_energy_meV_per_A2": 7.1, "work_function_eV": [3.71, 3.66], "mean_tensile_surface_stress_averaged_over_directions_N_per_m": -0.1, "outer_atoms_move_out_from_slab_middle_A": [{"Hg": -0.11, "Bi": {"least": -0.08, "greatest": 0.03}}, {"N": {"least": -0.02, "greatest": 0.22}}]}, "ground_state": {"method": "r²SCAN+rVV10", "program": "dft", "energy_above_hull_meV_per_atom": 128, "magnetic_order": "none"}, "notes_on_the_results": {"notes": ["Relaxing forms new Bi–Hg bonds of 3.04 Å.", "It moves Hg atoms by up to 1.6 Å, so the values are of a face that has rearranged, and may no longer end as it was cut.", "The final run, on a finer mesh than the relaxation's, leaves forces of up to 0.10 eV/Å, so the moves are rough.", "Another cut of this face gives 0.08 J/m², as the mean of its two sides.", "The remaining notes are on the crystal's structure and ground state.", "The crystal's relaxation moved far from the starting structure.", "Spin–orbit coupling takes the ground state's density of states at the Fermi level from 0.17 to 0.26 per eV per atom."]}, "run_times": {"this_property": ["The learned potential PET-OMat, first guess at the structure, which DFT may not use (12 atoms): 17 s on 4 vCPUs (AMD EPYC).", "The learned potential PET-OMat, screening and relaxations of candidate slabs, 3 runs (at most 112 atoms): from 96 s (1 face) to 12 min (13 faces) on 16 vCPUs, summing to 15 min.", "r²SCAN+rVV10 relaxation in a fixed cell, 6 runs (cell with vacuum): from 3.7 min (24 atoms, 44 k-points, 14 steps) to 10 min (48 atoms, 18 k-points, 20 steps) on 16 vCPUs, summing to 35 min.", "r²SCAN+rVV10 single point, 10 runs: from 55 s (12 atoms, 595 k-points) to 3.2 min (48 atoms, 36 k-points, cell with vacuum) on 16 vCPUs, summing to 15 min.", "Together these used 17 vCPU-hours.", "These runs were for 6 cuts of its faces together."]}}